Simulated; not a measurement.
{"formula": "BaSr14Mg", "space_group": "Amm2", "property": "Bader charges", "method": {"name": "r²SCAN, with Bader's analysis of the density", "program": "our DFT code", "known_error": "In our tests on over 100 crystals, our DFT code's and VASP's mean charges of an element differed by 0.01 e in the median, and by about 0.3 e at most, in perchlorates, where our DFT code's match a calculation with all the electrons."}, "notes": ["Sites are numbered by element in the order of the structure's list, and are given only where an element's atoms differ by 0.05 e or more.", "A Bader charge is not an oxidation state: in a salt it's usually smaller, and in an alloy it also counts how the atoms share the space.", "Our own script averages the atoms' charges, and gives any maximum of the density on a bond between two like atoms of a non-metal or metalloid to those atoms.", "Electrons between the atoms, as in an electride, count as an atom's unless the density has a maximum there."], "caution": "The crystal's structure or ground state is in some doubt; see the notes after the results.", "structure": {"cell": {"a": 13.916, "b": 8.506, "c": 14.756}, "sites": [["Ba", "2a", 0, 0, 0], ["Sr", "2b", 0.5, 0, 0.1651], ["Sr", "2b", 0.5, 0, 0.6628], ["Sr", "4c", 0.2402, 0, 0.3346], ["Sr", "4c", 0.2559, 0, 0.8318], ["Sr", "4d", 0, 0.2477, 0.7515], ["Sr", "4e", 0.5, 0.2464, 0.4157], ["Sr", "8f", 0.2422, 0.2446, 0.5809], ["Mg", "2a", 0, 0, 0.4976]], "relaxed_in": "r²SCAN", "starting_structure": "a calculated one from the Alexandria database"}, "values": {"mean_charges_e": {"Ba": 0.51, "Sr": 0.09, "Mg": -1.77}, "charges_of_unlike_sites_e": {"Sr1": 0.07, "Sr2": 0.21, "Sr3": 0.32, "Sr4": -0.09, "Sr5": -0.02, "Sr6": 0.03, "Sr7": 0.13}, "mean_basin_volumes_Å3": {"Ba": 48.2, "Sr": 53.3, "Mg": 78.4}}, "ground_state": {"method": "r²SCAN", "program": "our DFT code", "energy_above_hull_meV_per_atom": 49, "magnetic_order": "none", "kind_of_order_is_decided_in_this_method": false}, "notes_on_the_results": {"notes": ["The remaining notes are on the crystal's structure and ground state.", "The crystal's relaxation moved far from the starting structure.", "A rougher run with a net moment of 2 μB held in the primitive cell lay 25 meV per atom lower, so a state with moments probably lies lower."]}, "run_times": {"this_property": ["Our DFT code, r²SCAN single point with Bader charges (16 atoms, 256 k-points): 57 s on 16 vCPUs (AMD EPYC)."]}}